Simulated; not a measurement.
{"formula": "TiTaNb", "space_group": "Fmm2", "property": "orbital make-up of the electronic states", "method": {"name": "r²SCAN, with Löwdin's projections of the states", "program": "our DFT code", "known_error": "In our tests on 61 crystals, our DFT code and VASP agreed within 0.05 eV on a centre and 1 point on a share nine times in ten, but another choice of orbitals often changes a share by 10 to 60% of itself, and typically moves a centre by 0.1 eV, or by 0.3 for an early metal's d and 0.7 for a metal's p."}, "notes": ["Our DFT code projects the states on free atoms' orbitals, made orthogonal by Löwdin's method, and our own script averages over energy, so counts and shares are approximate.", "A shell's centre is the mean energy of the middle 80% of its filled states, over all its element's atoms, and its marks are the means around their 10% and 90% points. Its count includes its share of the bonds, so a formally empty shell has one too.", "Energies are from the Fermi level, and states are counted down to −17 eV. A shell may have gaps between its marks, so its centre is a mean and needn't be a level. Weight in a distant band can pull a mark far out, and the centre too.", "Densities of states are of both spins, and are converged to about 5%, except beside narrow peaks and in dips. Those at the Fermi level are averaged over about 0.1 eV, so beside a steep edge they take in its tail.", "The rest of the states lies in shells that aren't named, such as most elements' outer s, or in no orbital, as between the atoms. Most metals' empty p shells aren't projected on, so their neighbours' counts and shares take in part of that weight.", "These states are calculated without spin–orbit coupling, which would split Ta 5d."], "caution": "The crystal's structure or ground state is in some doubt; see the notes after the results.", "structure": {"cell": {"a": 3.319, "b": 4.557, "c": 14.109}, "sites": [["Ti", "4a", 0, 0, 0], ["Ta", "4a", 0, 0, 0.3348], ["Nb", "4a", 0, 0, 0.6676]], "relaxed_in": "r²SCAN", "starting_structure": "a calculated one, made by putting other elements into a structure from the Materials Project or the Crystallography Open Database and relaxing it with the learned potential PET-OMat"}, "values": {"filled_shells": {"Ti 3d": {"electrons_per_atom": 2.8, "centre_eV": -1.12, "lower_mark_eV": -2.8, "upper_mark_eV": -0.2}, "Ta 5d": {"electrons_per_atom": 4.1, "centre_eV": -1.68, "lower_mark_eV": -3.4, "upper_mark_eV": -0.3}, "Nb 4d": {"electrons_per_atom": 4.4, "centre_eV": -1.64, "lower_mark_eV": -3.3, "upper_mark_eV": -0.3}}, "states_at_the_fermi_level_per_eV_per_atom": 1.38, "mean_states_per_eV_per_atom_in_ranges_from_the_fermi_level": {"−1.5 to 0 eV": 1.54, "−0.3 to 0 eV": 1.55, "0 to 0.3 eV": 1.24, "0 to 1.5 eV": 0.83}, "shares_at_the_fermi_level_percent": {"Ti 3d": 35, "Nb 4d": 26, "Ta 5d": 25, "the rest": 14}, "states_at_the_fermi_level_per_eV_per_atom_of_its_element": {"Ti 3d": 1.44, "Ta 5d": 1.04, "Nb 4d": 1.07}}, "ground_state": {"method": "r²SCAN", "program": "our DFT code", "energy_above_hull_meV_per_atom": 46, "magnetic_order": "antiferromagnetic"}, "notes_on_the_results": {"notes": ["Within 1.5 eV of the Fermi level the density of states, per eV and atom and averaged over about 0.1 eV, is highest (1.62) at −0.45 eV. It stays above half of that from −1.63 to +0.93 eV, which reaches beyond those 1.5 eV. Within 1.5 eV of the Fermi level it is lowest (0.36) at +1.35 eV.", "The remaining notes are on the crystal's structure and ground state.", "Another structure of this formula, one from Alexandria in space group P3m1, lies 9 meV per atom below the crystal.", "DFT often gives a metal weak moments that the real one lacks, so this one's may not be real.", "In its magnetic order, a distortion strains the crystal by up to 1.7%, which is averaged out in the structure that is given."]}, "run_times": {"this_property": ["Our DFT code, r²SCAN single point with density of states (6 atoms, 455 k-points, 2,880-point k-mesh for the density of states, spin-polarised): 2.4 min on 16 vCPUs (AMD EPYC)."]}}